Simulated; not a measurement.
{"formula": "K4LiRh3O8", "space_group": "R-3m", "property": "effective masses", "method": {"name": "r²SCAN without spin–orbit coupling or phonons, as the bare bands' conductivity masses, averaged over each edge's carriers at 300 K", "program": "The DFT code and BoltzTraP2 26.3.1", "known_error": "Our tests don't cover masses that fail their checks, or that are from a gap under 0.1 eV."}, "notes": ["The calculated cell is nearly 8 copies of a smaller one. That folds the bands, so the next band can be the same one, brought from another wavevector.", "The remaining notes are on the crystal's structure and ground state.", "r²SCAN can choose the wrong magnetic order, or give one to a crystal that really has none."], "caution": "Some of these results are doubtful; see the notes after them.", "structure": {"cell": {"a": 6.313, "c": 17.36}, "sites": [["K", "3a", 0, 0, 0], ["K", "9e", 0.5, 0, 0], ["Li", "3b", 0, 0, 0.5], ["Rh", "9d", 0.5, 0, 0.5], ["O", "6c", 0, 0, 0.2248], ["O", "18h", 0.1556, 0.8444, 0.1094]], "relaxed_in": "r²SCAN", "starting_structure": "a calculated one from the Alexandria database"}, "values": {"electron_mass_mₑ": null, "hole_mass_mₑ": null}, "ground_state": {"method": "r²SCAN", "program": "dft", "energy_above_hull_meV_per_atom": 0, "magnetic_order": "antiferromagnetic"}, "notes_on_the_results": {"notes": ["Carrier masses, by BoltzTraP2 on the DFT code's bands in r²SCAN without spin–orbit coupling, whose gap is 0.06 eV. They are averaged over the carriers in all of a band edge's valleys at 300 K, with one relaxation time, and over magnetic domains. The figures in these notes are only a guide, and aren't given as values.", "Electrons: 1.37 mₑ in the ab plane and 7.68 along c, with a harmonic mean of 1.89. Their density-of-states mass, with all bands and valleys, is 2.63 mₑ. At the edge's own wavevector, the next band of its spin lies 0.28 eV higher. Among the states within 0.1 eV of the edge, that vertical distance falls to about 0.07 eV.", "Holes: 0.62 mₑ in the ab plane and 3.66 along c, with a harmonic mean of 0.85. Their density-of-states mass, with all bands and valleys, is 1.27 mₑ. At the edge's own wavevector, the next band of its spin lies 0.56 eV lower. Among the states within 0.1 eV of the edge, that vertical distance falls to about 0.42 eV.", "With a gap under 0.1 eV the masses are unsure, since a slight error in the levels could close it, or change a light mass greatly.", "The remaining notes are on the crystal's structure and ground state.", "In its magnetic order, a distortion strains the crystal by up to 0.2% and shifts atoms by up to 0.02 Å, which is averaged out in the structure that is given.", "Without a U, the gap in r²SCAN of a compound with moments on an open d shell can be several times too narrow.", "The ground state leaves out spin–orbit coupling, which is strong on Rh, and can change or remove the moments, and with them the order and any gap."]}, "run_times": {"this_property": ["r²SCAN single point with band energies, 6 runs (32 atoms, 686 k-points, spin-polarised): from 2.0 min (bands at 46 k-points) to 6.9 min (bands at 320 k-points) on 16 vCPUs, summing to 29 min.", "BoltzTraP2, band interpolation and Boltzmann transport (32 atoms, 12 bands, 628 irreducible k-points): 31 s on 4 vCPUs (AMD EPYC).", "Together these used 7.9 vCPU-hours."]}}